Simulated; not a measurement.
{"formula": "Zn5Ga", "space_group": "Cmmm", "property": "orbital make-up of the electronic states", "method": {"name": "r²SCAN, with Löwdin's projections of the states", "program": "our DFT code", "known_error": "In our tests on 61 crystals, our DFT code and VASP agreed within 0.05 eV on a centre and 1 point on a share nine times in ten, but another choice of orbitals often changes a share by 10 to 60% of itself, and typically moves a centre by 0.1 eV, or by 0.3 for an early metal's d and 0.7 for a metal's p."}, "notes": ["Our DFT code projects the states on free atoms' orbitals, made orthogonal by Löwdin's method, and our own script averages over energy, so counts and shares are approximate.", "A shell's centre is the mean energy of the middle 80% of its filled states, over all its element's atoms, and its marks are the means around their 10% and 90% points. Its count includes its share of the bonds, so a formally empty shell has one too.", "In our tests against measurement (in arXiv:1505.05245 and arXiv:2007.11150), r²SCAN put the d states of Zn and Cd 1.6 to 3.2 eV too high.", "Energies are from the Fermi level, and states are counted down to −17 eV. A shell may have gaps between its marks, so its centre is a mean and needn't be a level. Weight in a distant band can pull a mark far out, and the centre too.", "Densities of states are of both spins, and are converged to about 5%, except beside narrow peaks and in dips. Those at the Fermi level are averaged over about 0.1 eV, so beside a steep edge they take in its tail."], "caution": "Some of these results are doubtful; see the notes after them.", "structure": {"cell": {"a": 3.892, "b": 11.722, "c": 3.9}, "sites": [["Zn", "2a", 0, 0, 0], ["Zn", "4i", 0, 0.3314, 0], ["Zn", "4j", 0, 0.1688, 0.5], ["Ga", "2c", 0.5, 0, 0.5]], "relaxed_in": "r²SCAN", "starting_structure": "a calculated one from the Alexandria database"}, "values": {"filled_shells": {"Zn 3d": {"electrons_per_atom": 10.0, "centre_eV": -7.89, "lower_mark_eV": -8.5, "upper_mark_eV": -7.4}, "Ga 4s": {"electrons_per_atom": 1.7, "centre_eV": -6.61, "lower_mark_eV": -10.2, "upper_mark_eV": -1.7}, "Ga 4p": {"electrons_per_atom": 3.4, "centre_eV": -4.07, "lower_mark_eV": -8.6, "upper_mark_eV": -0.8}}, "states_at_the_fermi_level_per_eV_per_atom": 0.3, "mean_states_per_eV_per_atom_in_ranges_from_the_fermi_level": {"−1.5 to 0 eV": 0.29, "−0.3 to 0 eV": 0.29, "0 to 0.3 eV": 0.27, "0 to 1.5 eV": 0.27}, "shares_at_the_fermi_level_percent": {"Ga 4p": 21, "Ga 4s": 4, "Zn 3d": 3, "the rest": 72}, "states_at_the_fermi_level_per_eV_per_atom_of_its_element": {"Zn 3d": 0.01, "Ga 4s": 0.073, "Ga 4p": 0.38}}, "ground_state": {"method": "r²SCAN", "program": "our DFT code", "energy_above_hull_meV_per_atom": 52, "magnetic_order": "none"}, "notes_on_the_results": {"notes": ["Within 1.5 eV of the Fermi level the density of states, per eV and atom and averaged over about 0.1 eV, is highest (0.31) at −1.10 eV. Within 1.5 eV of the Fermi level it is lowest (0.27) at +0.75 eV.", "The rest of the states lies in shells that aren't named, such as most elements' outer s, or in no orbital, as between the atoms. At the Fermi level it is so large that the named shells are a poor description. Most metals' empty p shells aren't projected on, so their neighbours' counts and shares take in part of that weight."]}, "run_times": {"this_property": ["Our DFT code, r²SCAN single point with density of states (6 atoms, 900 k-points, 5,508-point k-mesh for the density of states): 19 s on 16 vCPUs (Intel Xeon)."]}}